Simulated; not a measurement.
{"formula": "Sr2NiP2", "space_group": "C2/m", "property": "Bader charges", "method": {"name": "r²SCAN, with Bader's analysis of the density", "program": "our DFT code", "known_error": "In our tests on over 100 crystals, our DFT code's and VASP's mean charges of an element differed by 0.01 e in the median, and by about 0.3 e at most, in perchlorates, where our DFT code's match a calculation with all the electrons."}, "notes": ["Sites are numbered by element in the order of the structure's list, and are given only where an element's atoms differ by 0.05 e or more.", "A Bader charge is not an oxidation state: in a salt it's usually smaller, and in an alloy it also counts how the atoms share the space.", "Our own script averages the atoms' charges, and gives any maximum of the density on a bond between two like atoms of a non-metal or metalloid to those atoms.", "Electrons between the atoms, as in an electride, count as an atom's unless the density has a maximum there."], "values": {"mean_charges_e": {"Sr": 1.38, "Ni": -0.25, "P": -1.26}, "charges_of_unlike_sites_e": {"P1": -0.92, "P2": -1.61}, "mean_basin_volumes_Å3": {"Sr": 19.1, "Ni": 17.1, "P": 28.2}}, "structure": {"cell": {"a": 11.196, "b": 3.943, "c": 10.629, "beta": 107.84}, "sites": [["Sr", "4i", 0.0887, 0, 0.4019], ["Sr", "4i", 0.3027, 0, 0.8627], ["Ni", "4i", 0.43, 0, 0.1757], ["P", "4i", 0.0374, 0, 0.9089], ["P", "4i", 0.3516, 0, 0.345]], "relaxed_in": "r²SCAN", "starting_structure": "a calculated one from the Alexandria database"}, "ground_state": {"method": "r²SCAN", "program": "our DFT code", "energy_above_hull_meV_per_atom": 68, "magnetic_order": "none"}, "run_times": {"this_property": ["Our DFT code, r²SCAN single point with Bader charges (10 atoms, 432 k-points): 16 s on 16 vCPUs (AMD EPYC)."]}}